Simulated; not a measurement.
{"formula": "MgAl4VO8", "space_group": "R3m", "property": "refractive index and optical absorption", "method": {"name": "r²SCAN+U by independent particles, moved to HSE06's gap, without excitons, local fields, phonons or spin–orbit coupling", "program": "dft", "known_error": "We have no test on magnets, and in our tests on 54 other crystals with direct gaps over 1.2 eV, it missed the refractive index measured below the gap by 3% on average."}, "notes": ["In a magnet one shift for all transitions is crude, and those within an ion's own shell, which colour many such crystals, are missing.", "HSE06 can hold up moments and open a false gap in a compound that is really a metal, as many with one d electron or a mixed valence are.", "The onsets share the error of HSE06's gap. In our tests on seven magnetic oxides of Ti or V, HSE06's gap was 0.9 to 2.2 eV wider than the measured one.", "The remaining notes are on the crystal's structure and ground state.", "In our tests on oxides, the gap in r²SCAN with a U missed measured ones by 0.5 eV on average, and was about as often too wide as too narrow.", "r²SCAN+U can choose the wrong magnetic order, or give one to a crystal that really has none."], "caution": "The crystal's structure or ground state is in some doubt; see the notes after the results.", "structure": {"cell": {"a": 5.707, "c": 14.285}, "sites": [["Mg", "3a", 0, 0, 0], ["Al", "3a", 0, 0, 0.2418], ["Al", "9b", 0.171, 0.829, 0.4548], ["V", "3a", 0, 0, 0.623], ["O", "3a", 0, 0, 0.3754], ["O", "3a", 0, 0, 0.8624], ["O", "9b", 0.1544, 0.8456, 0.7189], ["O", "9b", 0.1708, 0.8292, 0.1948]], "relaxed_in": "r²SCAN+U (U = 1 eV on V)", "starting_structure": "a calculated one from the Alexandria database"}, "values": {"refractive_index_at_long_wavelengths": 1.76, "electronic_permittivity": 3.09, "refractive_index_at_589_nm": 1.78, "refractive_index_at_589_nm_by_polarisation": {"across c": 1.77, "along c": 1.8}, "birefringence_at_long_wavelengths": 0.025, "birefringence_at_589_nm": 0.029, "abbe_number": null, "onset_of_direct_absorption_at_1_per_μm_eV": 4.9, "onset_above_band_gap_eV": 2.65, "onset_of_direct_absorption_at_10_per_μm_eV": 7.26, "direct_absorption_at_589_nm_per_μm": 0, "efficiency_of_an_ideal_solar_cell_0.5_μm_thick_by_direct_absorption_percent": 1.1}, "ground_state": {"method": "r²SCAN+U", "program": "dft", "energy_above_hull_meV_per_atom": 70, "magnetic_order": "antiferromagnetic"}, "notes_on_the_results": {"notes": ["Every transition is moved up by 0.78 eV, which makes the least direct gap 2.37 eV, as in HSE06. The band gap in HSE06 is 2.24 eV, and without phonons nothing is absorbed between the two.", "The transition across r²SCAN+U's least direct gap is forbidden or nearly so: its Kane energy 2|p|²/m is under 0.01 eV. No transition at that point up to 3.0 eV higher has a mean Kane energy of 1 eV.", "Direct absorption that is under 1 per μm, but can still matter in a thick piece, begins at the least direct gap of 2.37 eV.", "The polarisations' onsets lie close together: their spread, from where one reaches 1 per μm to where all do, is 0.03 eV.", "Up to 9 eV, the mean ε₂, smoothed by 0.1 eV, has a peak of 0.25 at 5.3 eV.", "The mean index rises by 0.0158 from 656 to 486 nm, for an Abbe number of 49.3, which doesn't count, since the crystal absorbs at or near those wavelengths.", "Sunlight (AM1.5G) offers 9.9 mA/cm² above the band gap of 2.24 eV, of which a film 500 nm thick on a mirror, with no reflection at its front, absorbs 0.6 by direct transitions. With only the radiative loss of a perfect absorber with that gap, a film's efficiency would be 1.1%.", "The remaining notes are on the crystal's structure and ground state.", "The lowest calculated mixture of competing phases rests on the fitted energy of V, with which that metal's compounds are usually off by 0.1 eV for each of its atoms, and seldom by over 0.3. Alloys and other metal-rich compounds of V are left out in r²SCAN+U, and one of them might lower the mixture."]}, "run_times": {"this_property": ["HSE06 single point (28 atoms, 32 k-points, spin-polarised): 65 s on 16 vCPUs (Intel Xeon).", "r²SCAN+U single point with independent-particle optics (28 atoms, 200 k-points, 160 bands, k·p interpolation between the k-points, spin-polarised): 65 s on 16 vCPUs (AMD EPYC).", "r²SCAN+U single point with independent-particle optics (28 atoms, 200 k-points, 1 k-point for the optics, 47 empty bands, spin-polarised): 44 s on 16 vCPUs (AMD EPYC).", "Together these used 46 vCPU-minutes."]}}